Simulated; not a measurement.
{"formula": "CoAlTeO6", "space_group": "C2/c", "property": "band gap", "method": {"name": "HSE06, without phonons or spin–orbit coupling, but for the values that name the coupling", "program": "dft", "known_error": "In our tests on 44 magnetic insulators of 3d metals, HSE06 missed the measured gap, mostly an edge of absorption, by 0.7 eV on average, and was usually too wide."}, "notes": ["That is with the moments along c, and is only an estimate, since a magnet's band edges may be other states in the two methods.", "Coordinates of k are in the reciprocal axes of the conventional cell.", "The remaining notes are on the crystal's structure and ground state.", "The crystal's structure is within 0.1 Å of space group P-31c.", "r²SCAN+U can choose the wrong magnetic order, or give one to a crystal that really has none.", "With a U, an order of the d orbitals can distort a crystal far more than it really does."], "values": {"band_gap_eV": 2.3, "gap_type": "direct", "valence_top_at": "zone-boundary point k = (0.5, 0.5, 0)", "conduction_bottom_at": "zone-boundary point k = (0.5, 0.5, 0)", "least_direct_gap_eV": 2.3, "band_gap_with_spin_orbit_eV": 2.3, "sizes_of_the_largest_moments_within_atomic_spheres_μB": {"Co": 3.18}}, "structure": {"cell": {"a": 4.897, "b": 8.546, "c": 8.689, "beta": 90.13}, "sites": [["Co", "4a", 0, 0, 0], ["Al", "4e", 0, 0.334, 0.25], ["Te", "4e", 0, 0.667, 0.25], ["O", "8f", 0.1562, 0.4986, 0.3682], ["O", "8f", 0.169, 0.1739, 0.3688], ["O", "8f", 0.1768, 0.1721, 0.868]], "relaxed_in": "r²SCAN+U (U = 2.3 eV on Co)", "starting_structure": "a calculated one from the Alexandria database"}, "ground_state": {"method": "r²SCAN+U", "program": "dft", "energy_above_hull_meV_per_atom": 108, "band_gap_eV": 1.07, "band_gap_with_spin_orbit_eV": 1.07, "magnetic_order": "antiferromagnetic", "kind_of_order_is_decided_in_this_method": false}, "notes_on_the_results": {"notes": ["Spin–orbit coupling doesn't change the gap in r²SCAN+U on this structure, and so is taken not to change HSE06's.", "The remaining notes are on the crystal's structure and ground state.", "The crystal's relaxation began in space group P-31c with 18 atoms in the primitive cell, and didn't keep that symmetry."]}, "run_times": {"this_property": ["HSE06 single point with band energies (18 atoms, 48 k-points, bands at 3 k-points, spin-polarised): 90 s on 16 vCPUs (AMD EPYC)."]}}